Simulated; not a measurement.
{"formula": "Ti2V4O9", "space_group": "P-3c1", "property": "electronic permittivity and Born charges", "method": {"name": "HSE06 perturbation theory, with the ions held, on the structure from r²SCAN+U (U = 1.4 eV on Ti and 1 eV on V), in its magnetic order", "program": "dft", "known_error": "In our tests of HSE06 on 15 magnetic insulators, beside four in which it gave no value or didn't finish, the electronic permittivity was typically 6% from the measured one, and no crystal's mean error was much over 10%, except in two compounds of Eu, whose values were 20 and 51% too high."}, "notes": ["The indices and the reflectance, at normal incidence, hold well below the gap and above the vibrations, and the polarisability is by Clausius and Mossotti's relation. A single permittivity is a mean over directions, and the single index and the reflectance follow from the mean electronic permittivity. The principal indices are listed lowest first, and the birefringence is their spread.", "Tensors have x along a and y in the plane of a and b, and a Born tensor is that of the atom at its site's listed position, with a row for each direction of the field. An element's sites are numbered in the structure's order.", "The structure's stability wasn't tested in HSE06.", "The remaining notes are on the crystal's structure and ground state.", "In our tests on oxides, the gap in r²SCAN with a U missed measured ones by 0.5 eV on average, and was about as often too wide as too narrow.", "r²SCAN+U can choose the wrong magnetic order, or give one to a crystal that really has none."], "caution": "Some of these results are doubtful; see the notes after them.", "values": {"electronic_permittivity": 9.17, "refractive_index": 3.03, "principal_refractive_indices": [2.611, 2.611, 3.726], "birefringence": 1.115, "reflectance_below_the_gap": 0.254, "electronic_polarisability_Å3_per_formula_unit": 27.0, "electronic_permittivity_tensor": [[6.82, 0, 0], [0, 6.82, 0], [0, 0, 13.9]], "born_charges_e": [{"site": "Ti", "mean": 6.24, "tensor": [[6.09, 0.43, 0], [-0.43, 6.09, 0], [0, 0, 6.55]]}, {"site": "V1", "mean": 1.44, "tensor": [[2.4, 0, 0], [0, 2.4, 0], [0, 0, -0.48]]}, {"site": "V2", "mean": 3.8, "tensor": [[2.82, 0.15, 0], [-0.15, 2.82, 0], [0, 0, 5.76]]}, {"site": "O1", "mean": -3.59, "tensor": [[-2.88, 0, 0], [0, -2.19, 0.96], [0, 3.4, -5.71]]}, {"site": "O2", "mean": -2.03, "tensor": [[-1.98, 0.31, 0.73], [0.3, -3.01, -0.41], [1.64, -0.65, -1.09]]}]}, "structure": {"cell": {"a": 5.069, "c": 13.889}, "sites": [["Ti", "4c", 0, 0, 0.1473], ["V", "4d", "1/3", "2/3", 0.01], ["V", "4d", "1/3", "2/3", 0.3179], ["O", "6f", 0.2983, 0, 0.25], ["O", "12g", 0.0223, 0.3453, 0.9142]], "relaxed_in": "r²SCAN+U (U = 1.4 eV on Ti and 1 eV on V)", "starting_structure": "a calculated one from the Alexandria database"}, "ground_state": {"method": "r²SCAN+U", "program": "dft", "energy_above_hull_meV_per_atom": 0, "magnetic_order": "antiferromagnetic"}, "notes_on_the_results": {"notes": ["Where the gap without exact exchange is narrow or closed, as it is here, HSE06's electronic permittivity can be far off."]}, "run_times": {"this_property": ["HSE06 single point (30 atoms, 36 k-points, spin-polarised): 4.0 min on 16 vCPUs (AMD EPYC 9R45).", "HSE06 DFPT permittivity and Born charges with their ground state (30 atoms, 36 k-points, further k-points of its own for the field's response, spin-polarised): 11 min on 32 vCPUs (AMD EPYC).", "Together these used 6.7 vCPU-hours."]}}